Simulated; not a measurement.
{"formula": "LiCuPdF6", "space_group": "Pc", "property": "electric field gradients and quadrupole couplings", "method": {"name": "r²SCAN+U (U = 3 eV on Cu)", "program": "dft", "known_error": "In our tests on 74 crystals, none a known magnet or with a U, 83 quadrupole couplings lay typically 10% from the measured ones, but small ones can be far off, and in four salts with nearly degenerate d orbitals Fe's Mössbauer splittings were mostly 1.6 to 3 times too large."}, "notes": ["The gradients are for atoms at rest. Vzz is the tensor's principal value of largest size. A coupling is the size of eQVzz/h, for the isotope's tabulated quadrupole moment Q (Stone, IAEA, INDC(NDS)-0833, 2021). A site's number counts its element's sites in the structure's order.", "The gradients are those of the magnetic state, whose order, uneven filling of the orbitals or slight distortion can give a site a gradient or an asymmetry that the structure's symmetry forbids. Where it makes a site's atoms differ, the largest is given. An NQR line leaves out the hyperfine field of that order, which would split it.", "The remaining notes are on the crystal's structure and ground state.", "r²SCAN+U can choose the wrong magnetic order, or give one to a crystal that really has none.", "Where Cu is beyond divalent, the gap and the moments can be false: r²SCAN with a U gave both to LaCuO₃, whose films are paramagnetic metals (Wang et al., arXiv:2504.07369, 2025).", "With a U, an order of the d orbitals can distort a crystal far more than it really does."], "caution": "The crystal's structure or ground state is in some doubt; see the notes after the results.", "values": {"sites": {"Li": {"Vzz_1e21_V_per_m2": 0.122, "asymmetry": 0.6, "isotope": "7Li", "quadrupole_coupling_size_MHz": 0.118, "highest_NQR_line_MHz": 0.062}, "Cu": {"Vzz_1e21_V_per_m2": -24.4, "asymmetry": 0.2, "Vzz_axis": "at 89° to its shortest bond (to F)", "isotope": "63Cu", "quadrupole_coupling_size_MHz": 130, "highest_NQR_line_MHz": 65.4}, "Pd": {"Vzz_1e21_V_per_m2": null}, "F1": {"Vzz_1e21_V_per_m2": 11.8, "asymmetry": 0.66}, "F2": {"Vzz_1e21_V_per_m2": -10.2, "asymmetry": 0.54}, "F3": {"Vzz_1e21_V_per_m2": 15.7, "asymmetry": 0.58}, "F4": {"Vzz_1e21_V_per_m2": 15.4, "asymmetry": 0.59}, "F5": {"Vzz_1e21_V_per_m2": 18.3, "asymmetry": 0.34}, "F6": {"Vzz_1e21_V_per_m2": 19.1, "asymmetry": 0.26}}}, "structure": {"cell": {"a": 4.606, "b": 4.599, "c": 10.392, "beta": 111.86}, "sites": [["Li", "2a", 0, 0.2457, 0], ["Cu", "2a", 0.3189, 0.245, 0.3351], ["Pd", "2a", 0.6553, 0.2595, 0.6682], ["F", "2a", 0.0379, 0.458, 0.8399], ["F", "2a", 0.2814, 0.0586, 0.4924], ["F", "2a", 0.3614, 0.4296, 0.1728], ["F", "2a", 0.6105, 0.0589, 0.83], ["F", "2a", 0.7091, 0.454, 0.5124], ["F", "2a", 0.9426, 0.0404, 0.1602]], "relaxed_in": "r²SCAN+U (U = 3 eV on Cu)", "starting_structure": "a calculated one from the Alexandria database"}, "ground_state": {"method": "r²SCAN+U", "program": "dft", "energy_above_hull_meV_per_atom": 19, "magnetic_order": "antiferromagnetic"}, "notes_on_the_results": {"notes": ["In 10²¹ V/m², Vzz comes out as −14.1 (asymmetry 0.05) at Pd. That isn't given as a value, since it's what is left of large parts that cancel, on which our codes have disagreed.", "By Löwdin's projections, Cu's d orbitals hold 9.15 electrons, and dxy + dx²−y² − (dxz + dyz)/2 − dz² is −0.77, with z along the axis of Vzz. These counts move charge from anions to cations, so they compare only between sites with like neighbours, and to about 0.03 electron. A positive imbalance makes Vzz more positive, but uneven p orbitals, which aren't counted, often outweigh it.", "The remaining notes are on the crystal's structure and ground state.", "The crystal's relaxation began in space group P4_2nm with 18 atoms in the primitive cell, and didn't keep that symmetry.", "Against the structure on which the magnetic orders were first compared, the lowest one's relaxation strains the crystal by up to 4.0% and shifts atoms by up to 0.11 Å.", "The electrons with a U may settle in several states, and this is the lowest that a search found in this cell.", "The crystal has moments on Pd, which has no U, and in our tests on such compounds the gap in r²SCAN+U was typically a third of HSE06's."]}, "run_times": {"this_property": ["r²SCAN+U single point with electric field gradients (36 atoms, 128 k-points, spin-polarised): 1.8 min on 16 vCPUs (Intel Xeon).", "r²SCAN+U single point (36 atoms, 128 k-points, spin-polarised): 1.9 min on 16 vCPUs (Intel Xeon).", "Together these used 60 vCPU-minutes."]}}